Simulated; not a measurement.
{"material": "TiAl(101) on BaF₂(111) (fluorite structure)", "family": "metal films on oxides and halides", "design": {"metal": "TiAl(101)", "substrate": "BaF2(111)"}, "interface": "TiAl(101) on BaF₂(111) (fluorite structure)", "metal_structure": "L1₀", "model": "A clean film on a clean face, at 0 K. It is strained to a common cell with at least six of its atoms to a layer, and never to a smaller one or a multiple of that, even where the two lattices match, so it usually meets the face at many different sites. The work of adhesion is the work to part them, or twice the metal's surface energy if that is less. The contact angle follows from it by the Young–Dupré equation.", "method": "r²SCAN+rVV10 with PAW at 450 eV, in the DFT code. The learned potential PET-MAD searched for the face's reconstruction and the film's placing, and DFT relaxed the lowest that it found, with the ceramic's lower half held and the film's outer layers rigid. There is no dipole correction. Each material's crystal and surface energy, and an insulator's band edges, were calculated once beforehand, and aren't among this design's timed runs.", "check_against_measurements": {"summary": "The work of adhesion was compared with published wetting, mostly read at second hand (Harding 1970, Ogino 1973, Li 1992, Gladkikh 2015, and others). Nearly all is of liquid drops, whose works were divided by 0.78, the median ratio of the liquids' measured tensions to the calculated surface energies. On 46 pairs, changes were 0.73 J/m² off, against 0.84 for predicting none, but changes of substrate alone were no better than predicting none, and Fe, Co and Ni on silica came out about 1 J/m² too low. So the least change is supported only for a change of metal. A single contact angle, fitted to all pairs, does better, at 0.60. Pairs that reacted in the laboratory were left out, though some are allowed here, such as Ti on MgO. The angle was not scored, and the height and the barrier are unchecked. Three pairs that were found later, on Y₂O₃ and BaTiO₃, were missed by 0.4 to 0.6 J/m², and leave those figures nearly as they are. Only 16 of the listed crystals were compared, so the rest are unchecked, as are films of Sb, Bi and compounds.", "properties": {"work of adhesion": {"bar": "missed, with an error in a change of 0.73 J/m² where at most 0.45 was allowed, and 73% of signs right where 80% were needed", "least_change_taken_as_resolved": "0.8 J/m²"}}, "failed": {"a work of adhesion's change between two substrates": "an error in a change of 0.68 J/m², against a bar of 0.45 and 0.60 for predicting no change"}}, "warnings": ["The film is perfectly ordered, and none of its elements is let gather at a face. Its contact angle is only formal."], "caution": "Some of these results are doubtful; see the notes after them.", "work_of_adhesion_J_per_m2": 0.74, "work_to_part_J_per_m2": 0.74, "work_to_part_before_sides_relax_J_per_m2": 1.57, "work_to_part_by_PET_MAD_J_per_m2": 0.67, "given_back_as_sides_relax_J_per_m2": {"film": 0.2, "ceramic": 0.62}, "contact_angle_degrees": 130, "metal_surface_energy_J_per_m2": 2.05, "ceramic_surface_energy_mean_of_both_faces_J_per_m2": 0.43, "first_layer_above_highest_ceramic_atom_angstrom": 1.99, "first_layer_to_nearest_ceramic_atom": {"Al–F": {"least_angstrom": 3.23, "mean_angstrom": 3.45, "film_atoms": 7, "film_atoms_near_the_least": 5, "near_means_within_angstrom": 0.35}, "Al–Ba": {"least_angstrom": 3.47, "mean_angstrom": 3.73, "film_atoms": 7, "film_atoms_near_the_least": 6, "near_means_within_angstrom": 0.35}, "Ti–F": {"least_angstrom": 1.93, "mean_angstrom": 2.42, "film_atoms": 7, "film_atoms_near_the_least": 5, "near_means_within_angstrom": 0.35}, "Ti–Ba": {"least_angstrom": 3.61, "mean_angstrom": 3.76, "film_atoms": 7, "film_atoms_near_the_least": 7, "near_means_within_angstrom": 0.35}}, "in_the_top_angstrom_of_a_cell_of_the_bare_face": "1 F and 1 Ba", "area_angstrom2": 98.6, "film_principal_strains": [0.0164, 0.0015], "angle_as_laid_between_film_shortest_in_plane_bond_and_face_shortest_repeat_degrees": 10.9, "k_mesh": [4, 2, 1], "electron_barrier_with_HSE06_edges_eV": 2.5, "ceramic_HSE06_gap_on_its_mesh_eV": 8.87, "barrier_range_over_the_middle_atoms_eV": 0.67, "barrier_definition": "The bulk's HSE06 conduction edge, lined up on the electrostatic potential at the slab's middle atoms, less the slab's r²SCAN+rVV10 Fermi level. The range is the span of those atoms' line-ups. That span is between single sites of a thin, relaxed slab, and isn't the mean's error. In 173 test designs the innermost atoms alone moved the mean by at most about 0.25 eV.", "bulk_HSE06_and_r2SCAN_edges_seconds_on_16_CPUs": 5, "crystals": ["TiAl is indexed in P4/mmm, with a = 2.806 Å, c = 4.057 Å, as DFT relaxed it. It started from the Materials Project's entry mp-1953, which PET-MAD relaxed first."], "structure_relaxed_by_PET_MAD": {"cell_angstrom": [[6.535, 3.773, 0.0], [-6.535, 11.319, 0.0], [0.0, 0.0, 29.466]], "elements": ["F", "F", "F", "F", "F", "F", "Ba", "Ba", "Ba", "Ba", "Ba", "Ba", "F", "F", "F", "F", "F", "F", "F", "F", "F", "F", "F", "F", "Ba", "Ba", "Ba", "Ba", "Ba", "Ba", "F", "F", "F", "F", "F", "F", "F", "F", "F", "F", "F", "F", "Ba", "Ba", "Ba", "Ba", "Ba", "Ba", "F", "F", "F", "F", "F", "F", "Ti", "Ti", "Ti", "Ti", "Ti", "Ti", "Ti", "Al", "Al", "Al", "Al", "Al", "Al", "Al", "Ti", "Ti", "Ti", "Ti", "Ti", "Ti", "Ti", "Al", "Al", "Al", "Al", "Al", "Al", "Al", "Ti", "Ti", "Ti", "Ti", "Ti", "Ti", "Ti", "Al", "Al", "Al", "Al", "Al", "Al", "Al", "Ti", "Ti", "Ti", "Ti", "Ti", "Ti", "Ti", "Al", "Al", "Al", "Al", "Al", "Al", "Al"], "positions_angstrom": [[0.006, 10.062, 5.5], [-4.351, 10.062, 5.5], [2.184, 6.288, 5.5], [-2.173, 6.288, 5.5], [-2.173, 13.835, 5.5], [0.006, 2.515, 5.5], [-2.176, 8.804, 6.322], [0.002, 12.577, 6.322], [0.002, 5.03, 6.322], [2.18, 8.804, 6.322], [-4.355, 12.577, 6.322], [4.359, 5.03, 6.322], [-4.351, 7.547, 7.232], [-2.172, 11.32, 7.232], [-2.172, 3.774, 7.232], [0.006, 7.547, 7.232], [-6.529, 11.32, 7.232], [2.184, 3.774, 7.232], [-2.177, 8.805, 8.972], [0.002, 12.578, 8.972], [0.002, 5.032, 8.972], [2.18, 8.805, 8.972], [2.18, 1.259, 8.972], [4.358, 5.032, 8.972], [-4.357, 7.546, 9.886], [-2.178, 11.319, 9.886], [-2.178, 3.773, 9.886], [-0.0, 7.546, 9.886], [0.0, 0.0, 9.886], [2.178, 3.773, 9.886], [0.069, 10.016, 10.95], [-4.376, 10.014, 10.9], [2.188, 6.344, 10.82], [-2.196, 6.318, 10.996], [-2.195, 13.809, 10.802], [-0.003, 2.593, 10.923], [-4.395, 7.539, 12.922], [-2.14, 11.215, 12.576], [-2.099, 3.854, 12.767], [-0.041, 7.493, 12.825], [-6.661, 11.409, 12.474], [2.26, 3.895, 12.59], [-0.036, 10.018, 13.623], [-4.45, 10.176, 13.544], [2.243, 6.35, 13.385], [-2.228, 6.33, 13.664], [-2.203, 13.804, 13.411], [0.091, 2.537, 13.552], [-2.288, 9.182, 14.788], [-1.114, 12.038, 14.966], [0.888, 4.824, 14.872], [2.269, 8.493, 14.813], [-4.351, 12.623, 13.894], [6.263, 3.428, 14.98], [-0.467, 14.802, 16.884], [0.449, 17.457, 17.262], [1.34, 20.141, 16.799], [-3.256, 21.786, 17.232], [2.3, 22.932, 16.818], [-2.338, 24.419, 16.81], [-1.366, 27.152, 16.89], [3.23, 18.005, 17.054], [4.135, 20.734, 16.927], [-1.456, 19.622, 17.074], [0.451, 25.031, 17.184], [-0.498, 22.308, 17.058], [-5.091, 23.92, 17.117], [2.361, 15.322, 17.096], [2.85, 19.652, 19.318], [-2.734, 18.567, 19.317], [-1.809, 21.277, 19.415], [0.088, 26.669, 19.373], [-0.883, 23.956, 19.364], [0.988, 14.284, 19.367], [1.925, 16.957, 19.399], [4.738, 17.487, 19.289], [-0.904, 16.389, 19.33], [0.078, 19.154, 19.334], [1.934, 24.464, 19.35], [1.016, 21.812, 19.268], [-3.649, 23.47, 19.347], [-2.71, 26.114, 19.294], [4.4, 19.123, 21.658], [-1.202, 18.045, 21.658], [-0.268, 20.74, 21.658], [-4.936, 22.357, 21.658], [0.665, 23.435, 21.658], [-4.003, 25.052, 21.658], [3.466, 16.428, 21.658], [6.267, 16.967, 21.658], [0.665, 15.888, 21.658], [1.599, 18.584, 21.658], [-3.069, 20.201, 21.658], [2.532, 21.279, 21.658], [-2.136, 22.896, 21.658], [-1.202, 25.591, 21.658], [-0.625, 14.826, 23.966], [0.309, 17.521, 23.966], [1.242, 20.216, 23.966], [-3.426, 21.834, 23.966], [2.176, 22.912, 23.966], [-2.492, 24.529, 23.966], [-1.558, 27.224, 23.966], [3.11, 18.06, 23.966], [4.043, 20.755, 23.966], [-1.558, 19.677, 23.966], [0.309, 25.068, 23.966], [-0.625, 22.372, 23.966], [-5.293, 23.99, 23.966], [2.176, 15.365, 23.966]]}, "structure_relaxed_by_DFT": {"cell_angstrom": [[6.535, 3.773, 0.0], [-6.535, 11.319, 0.0], [0.0, 0.0, 29.466]], "elements": ["F", "F", "F", "F", "F", "F", "Ba", "Ba", "Ba", "Ba", "Ba", "Ba", "F", "F", "F", "F", "F", "F", "F", "F", "F", "F", "F", "F", "Ba", "Ba", "Ba", "Ba", "Ba", "Ba", "F", "F", "F", "F", "F", "F", "F", "F", "F", "F", "F", "F", "Ba", "Ba", "Ba", "Ba", "Ba", "Ba", "F", "F", "F", "F", "F", "F", "Ti", "Ti", "Ti", "Ti", "Ti", "Ti", "Ti", "Al", "Al", "Al", "Al", "Al", "Al", "Al", "Ti", "Ti", "Ti", "Ti", "Ti", "Ti", "Ti", "Al", "Al", "Al", "Al", "Al", "Al", "Al", "Ti", "Ti", "Ti", "Ti", "Ti", "Ti", "Ti", "Al", "Al", "Al", "Al", "Al", "Al", "Al", "Ti", "Ti", "Ti", "Ti", "Ti", "Ti", "Ti", "Al", "Al", "Al", "Al", "Al", "Al", "Al"], "positions_angstrom": [[0.006, 10.062, 5.5], [-4.351, 10.062, 5.5], [2.184, 6.288, 5.5], [-2.173, 6.288, 5.5], [-2.173, 13.835, 5.5], [0.006, 2.515, 5.5], [-2.176, 8.804, 6.322], [0.002, 12.577, 6.322], [0.002, 5.03, 6.322], [2.18, 8.804, 6.322], [-4.355, 12.577, 6.322], [4.359, 5.03, 6.322], [-4.351, 7.547, 7.232], [-2.172, 11.32, 7.232], [-2.172, 3.774, 7.232], [0.006, 7.547, 7.232], [-6.529, 11.32, 7.232], [2.184, 3.774, 7.232], [-2.177, 8.805, 8.972], [0.002, 12.578, 8.972], [0.002, 5.032, 8.972], [2.18, 8.805, 8.972], [2.18, 1.259, 8.972], [4.358, 5.032, 8.972], [-4.357, 7.546, 9.886], [-2.178, 11.319, 9.886], [-2.178, 3.773, 9.886], [0.0, 7.546, 9.886], [0.0, 0.0, 9.886], [2.178, 3.773, 9.886], [0.083, 10.011, 10.849], [-4.405, 9.981, 10.822], [2.191, 6.336, 10.725], [-2.186, 6.306, 10.904], [-2.184, 13.79, 10.67], [-0.022, 2.613, 10.791], [-4.34, 7.539, 12.727], [-2.03, 11.124, 12.493], [-2.007, 3.867, 12.657], [0.023, 7.471, 12.649], [-7.03, 11.499, 12.383], [2.277, 3.929, 12.528], [0.054, 9.967, 13.548], [-4.441, 10.151, 13.435], [2.334, 6.336, 13.294], [-2.147, 6.337, 13.626], [-2.282, 13.692, 13.301], [0.154, 2.502, 13.444], [-2.262, 9.154, 14.581], [-0.983, 12.034, 14.83], [0.666, 4.967, 14.599], [2.263, 8.516, 14.585], [-4.43, 12.5, 12.556], [6.328, 3.262, 14.803], [-0.586, 14.83, 16.675], [0.318, 17.491, 17.048], [1.197, 20.162, 16.554], [-3.354, 21.826, 17.071], [2.209, 23.002, 16.61], [-2.401, 24.462, 16.62], [-1.474, 27.173, 16.711], [3.087, 18.044, 16.801], [4.029, 20.747, 16.726], [-1.565, 19.648, 16.899], [0.387, 25.058, 17.002], [-0.598, 22.35, 16.892], [-5.132, 23.958, 16.943], [2.247, 15.386, 16.857], [2.735, 19.683, 19.111], [-2.829, 18.582, 19.119], [-1.905, 21.309, 19.229], [0.004, 26.709, 19.151], [-0.967, 23.998, 19.173], [0.881, 14.318, 19.147], [1.824, 16.99, 19.195], [4.625, 17.526, 19.072], [-1.015, 16.412, 19.123], [-0.031, 19.18, 19.122], [1.834, 24.487, 19.156], [0.914, 21.844, 19.051], [-3.738, 23.509, 19.161], [-2.821, 26.148, 19.079], [4.292, 19.159, 21.431], [-1.31, 18.081, 21.431], [-0.376, 20.776, 21.431], [-5.044, 22.393, 21.431], [0.557, 23.471, 21.431], [-4.111, 25.088, 21.431], [3.358, 16.464, 21.431], [6.159, 17.003, 21.431], [0.557, 15.925, 21.431], [1.491, 18.62, 21.431], [-3.177, 20.237, 21.431], [2.424, 21.315, 21.431], [-2.244, 22.932, 21.431], [-1.31, 25.627, 21.431], [-0.733, 14.862, 23.739], [0.2, 17.558, 23.739], [1.134, 20.253, 23.739], [-3.534, 21.87, 23.739], [2.068, 22.948, 23.739], [-2.6, 24.565, 23.739], [-1.667, 27.26, 23.739], [3.001, 18.096, 23.739], [3.935, 20.792, 23.739], [-1.667, 19.714, 23.739], [0.2, 25.104, 23.739], [-0.733, 22.409, 23.739], [-5.401, 24.026, 23.739], [2.068, 15.401, 23.739]]}, "notes_on_the_results": {"warnings": ["The ceramic's top, from which the height is taken, is at its highest F, and 0.56 Å above the bare face's. Of the atoms in its outer 1 Å, 5 of 6 F have risen by 0.31 to 0.56 Å, 1 of 6 Ba has risen by 0.18 Å, 1 of 6 F has sunk by 1.71 Å and 2 of 6 Ba have sunk by 0.15 to 0.16 Å. The rest have kept their heights within 0.1 Å.", "Relaxed from where they part, the two sides would give 0.95 J/m². The work to part is less, since a side lies lower when it's relaxed as it was first made."]}, "run_times": ["search of a film's placings with PET-MAD (110 atoms): 106 s on 16 vCPUs (AMD EPYC).", "r²SCAN+rVV10 relaxation of a slab, 6 runs (54 to 110 atoms): 40 to 898 s each on 16 vCPUs (AMD EPYC, Intel Xeon).", "r²SCAN+rVV10 levels of a slab (110 atoms): 68 s on 16 vCPUs (Intel Xeon)."]}